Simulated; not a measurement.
{"property": "hyperfine couplings of a paramagnetic defect, as ESR and ENDOR would see them", "host": "β-Si₃N₄", "formula": "Si3N4", "defect": "Mg on a site of Si next to an interstitial H", "symbol": "Mg_Si–H_i", "charge": 0, "spin_S": "1/2", "method": "Every coupling is calculated by DFT, and not measured, in the plane-wave PAW program VASP 6.6.1 (a patched build), with the tensors as in Szász, Hornos, Marsman and Gali (Phys. Rev. B 88, 075202). Each is under its method's name: the screened hybrid HSE06; DD-PBE0, an unscreened hybrid with a share of 1/ε∞ = 0.248 of exact exchange (with ε∞ from r²SCAN in our DFT code); the meta-GGA r²SCAN; or the GGA PBEsol. With less exact exchange a trapped carrier tends to spread further. The cell has 168 sites, on r²SCAN's lattice from our DFT code, with the Γ point alone, a cutoff of 405 eV and the PAW files H, Mg_pv, N and Si_GW. The starting structure and the spin came from an earlier search over sites, shapes and spins, in r²SCAN and HSE06 in our DFT code. HSE06 relaxed it at that spin, aiming at forces under 0.05 eV/Å. Each method was then made self-consistent at that one structure and spin, from HSE06's orbitals. The contact term includes VASP's perturbative term for the core's polarisation at N, which VASP finds with a GGA's potential in every method. It leaves out the frozen core's polarisation at Mg and Si. The calculation is scalar-relativistic, with no spin–orbit coupling, and so has no g shift and no orbital term. It has no vibrations either. Nuclear spins, moments and abundances are from EasySpin's table, after Stone (IAEA INDC(NDS)-0658 and 0650).", "lab_check": "For nuclei other than transition-metal guests' own, the method passed its check against 73 measured couplings of 45 centres: HSE06's median error in a coupling's size was 7%, with 65 within 30%. DD-PBE0's was 7%, r²SCAN's 10% and PBEsol's 19%. HSE06's median error in 16 measured quadrupole couplings' sizes was 8%, and 58 of 71 centres had the point group of their source's model. Signs weren't checked, and many of the measured values were read from abstracts or from others' tables. Another 8 measured centres have no finished calculation.", "known_error": "In tests in HSE06 on a few centres, the largest coupling of the atom with the most spin changed by up to 7% in a cell twice as large (5 centres, in SiC, AlN, Si₃N₄ and HfO₂), by up to 3% with a higher cutoff and finer grids (9 centres), and by under 1% when relaxed further (10). In the first two of those tests, weaker couplings changed by up to 11% and 6%. All of those were at the Γ point. For five more centres in smaller cells of InGaZnO₄, In₂O₃ and ZnO, three of them at a mean-value point, the higher cutoff and finer grids changed none by over 4%. In narrower gaps the spin reaches further, and the errors are larger: for Se⁺ in Si, in PBEsol, 512 sites on a mesh changed the nearest Si's coupling by about 20%, and a weaker one by over a factor of two. Each PAW file was tested on a few small radicals or free ions, against all-electron X2C in PySCF in the same functional, with the coupling's operator by our own code. Each isotope below has VASP's error in a for the worst test with s-like spin, and for the worst with pure p or d spin, whose a comes from polarisation alone, where there was such a test. Those errors are percentages of the all-electron HSE06 value, and a positive one lies on the side away from zero. With p or d spin, much of r²SCAN's and PBEsol's difference from HSE06 in a is this error in the core's treatment, so b and the atoms' spins compare the functionals more fairly. The field gradients weren't tested in that way. Quadrupole couplings of B, Zn, Ga, Ge and In may be somewhat off. Searching 61 defects again, with three times the random moves, found a lower state at 7 of their 183 stable charges (4%).", "definitions": "Couplings are for H = S·A·I, with the state's whole spin S, and include the sign of the isotope's magnetic moment. The isotropic part a is the contact term. The axial part b is half of the dipolar principal value of largest size, so an axial tensor has a + 2b along its axis and a − b across it. At g = 2, 28.0 MHz splits a line by 1 mT. Vzz is the electric field gradient's principal value of largest size, and η is |Vxx − Vyy|/|Vzz|. In the methods other than HSE06, b and Vzz are from the principal values whose axes lie nearest to HSE06's. An atom's spin is the net spin, in electrons, of all the space that is nearer to it than to any other atom, so a vacancy's is shared among its neighbours. The parts by angular momentum are those within its PAW sphere, which misses much of a diffuse orbital and can take in some of a neighbour's. Places are in Å from the defect's middle. They and the axes are in the Cartesian frame of the primitive cell below. A small v is a vacancy.", "structure_in_HSE06": {"in_words": "One Mg lies on a 4-fold site of Si, with 4 N at 1.92 to 2.07 Å and 1 H at 2.12 Å. One H lies between the sites, with 1 N at 1.03 Å. Those two atoms are 2.12 Å apart.", "atoms_as_element_x_y_z_spin": ["Mg 1.06 0.04 0.00 0.00", "H -1.06 -0.04 0.00 0.00", "N -0.72 -1.01 0.00 0.00", "N 0.83 1.00 1.64 0.00", "N 0.83 1.00 -1.64 0.00", "N 2.48 -1.30 0.00 0.72", "Si -1.39 -1.62 -1.51 0.00", "Si -1.39 -1.62 1.51 0.00"]}, "spin_on_all_atoms_by_element": {"HSE06": {"H": 0.0, "Mg": 0.0, "N": 1.0, "Si": 0.01}, "DD-PBE0": {"H": 0.0, "Mg": 0.0, "N": 1.0, "Si": 0.01}, "r²SCAN": {"H": 0.0, "Mg": 0.0, "N": 1.0, "Si": 0.0}, "PBEsol": {"H": 0.0, "Mg": 0.0, "N": 0.99, "Si": 0.01}}, "isotopes": {"²⁵Mg": {"I": "5/2", "γ/2π_MHz/T": -2.608, "Q_barn": 0.199, "natural_abundance_percent": 10.0, "tests_on_radicals": {"with s-like spin": {"all_electron_a_in_HSE06_MHz": -177, "VASP's_error_percent": {"HSE06": 0, "r²SCAN": -6, "PBEsol": 0}}, "VASP's_error_in_b_in_HSE06_percent": 1}}, "¹H": {"I": "1/2", "γ/2π_MHz/T": 42.577, "natural_abundance_percent": 99.9885, "tests_on_radicals": {"with s-like spin": {"all_electron_a_in_HSE06_MHz": 1440, "VASP's_error_percent": {"HSE06": 0, "r²SCAN": 1, "PBEsol": 0}}}}, "¹⁴N": {"I": "1", "γ/2π_MHz/T": 3.078, "Q_barn": 0.02044, "natural_abundance_percent": 99.632, "tests_on_radicals": {"with s-like spin": {"all_electron_a_in_HSE06_MHz": 127, "VASP's_error_percent": {"HSE06": 2, "r²SCAN": 13, "PBEsol": 5}}, "with pure p spin": {"all_electron_a_in_HSE06_MHz": 26.2, "VASP's_error_percent": {"HSE06": 6, "r²SCAN": 67, "PBEsol": 22}}, "VASP's_error_in_b_in_HSE06_percent": 3}}, "²⁹Si": {"I": "1/2", "γ/2π_MHz/T": -8.465, "natural_abundance_percent": 4.6832, "tests_on_radicals": {"with s-like spin": {"all_electron_a_in_HSE06_MHz": -416, "VASP's_error_percent": {"HSE06": 1, "r²SCAN": -5, "PBEsol": 2}}, "with pure p spin": {"all_electron_a_in_HSE06_MHz": -145, "VASP's_error_percent": {"HSE06": 3, "r²SCAN": -15, "PBEsol": 8}}, "VASP's_error_in_b_in_HSE06_percent": -1}}}, "about_the_shells": "No symmetry was imposed on the runs. The approximate point group has those of the crystal's operations that keep the nearby atoms within 0.07 Å (0.2 Å in a flexible network, if its bonds match), and the main spins and their couplings within 15%, in HSE06 or on a mesh if one was run. Spins and tensors are averaged over it, since the supercell and its k-point often have less symmetry than the defect. Where they split like nuclei by more than that, the group found is too low. A shell is the nuclei of one element that lie about as far from the defect's middle and whose principal values match within about 5% of the largest, by symmetry or by chance. Its values are their mean, and its place, neighbours and axis are those of one of them. Only the defect's own atoms, those with the most spin and the most strongly coupled are given, and none that lies nearly as close to the defect's image in the next cell. The values are for one frozen structure, whose spin can be gathered on fewer atoms than ESR finds. A real centre that hops or tunnels between like distortions shows their average, and one on another of the host's sites may differ.", "approximate_point_group": "Cs", "shells": [{"nucleus": "²⁵Mg", "count": 1, "role": "the defect's own", "place_Å": "1.06 0.04 0.00", "from_the_nearest_atom_with_the_most_spin_Å": 1.94, "neighbours": "4 N at 1.92 to 2.07 Å and 1 H at 2.12 Å", "spin_on_each_atom": {"HSE06": -0.001, "DD-PBE0": -0.001, "r²SCAN": -0.002, "PBEsol": -0.001}, "spin_in_its_sphere_in_HSE06": {"s": -0.002, "p": -0.002, "d": 0.001}, "isotropic_a_MHz": {"HSE06": 3.53, "DD-PBE0": 3.53, "r²SCAN": 3.31, "PBEsol": 2.66}, "axial_b_MHz": {"HSE06": -0.15, "DD-PBE0": -0.16, "r²SCAN": -0.12, "PBEsol": -0.14}, "principal_values_in_HSE06_MHz": [3.81, 3.56, 3.22], "quadrupole_coupling_eQVzz/h_MHz": {"HSE06": 16.4, "DD-PBE0": 16.3, "r²SCAN": 16.8, "PBEsol": 16.2}, "η_in_HSE06": 0.42}, {"nucleus": "¹H", "count": 1, "role": "the defect's own", "place_Å": "-1.06 -0.04 0.00", "from_the_nearest_atom_with_the_most_spin_Å": 3.75, "neighbours": "1 N at 1.03 Å and 1 Mg at 2.12 Å", "spin_on_each_atom": {"HSE06": 0.0, "DD-PBE0": 0.0, "r²SCAN": 0.0, "PBEsol": 0.0}, "isotropic_a_MHz": {"HSE06": -0.02, "DD-PBE0": -0.02, "r²SCAN": -0.03, "PBEsol": -0.04}, "axial_b_MHz": {"HSE06": 1.09, "DD-PBE0": 1.1, "r²SCAN": 1.01, "PBEsol": 0.81}, "principal_values_in_HSE06_MHz": [2.17, -1.23, -0.99], "axis_of_b_in_HSE06": "0.94 -0.34 0.00"}, {"nucleus": "¹⁴N", "count": 1, "role": "the one with the most spin in HSE06", "place_Å": "2.48 -1.30 0.00", "neighbours": "2 Si at 1.73 to 1.74 Å and 1 Mg at 1.94 Å", "spin_on_each_atom": {"HSE06": 0.72, "DD-PBE0": 0.723, "r²SCAN": 0.658, "PBEsol": 0.513}, "spin_in_its_sphere_in_HSE06": {"s": 0.017, "p": 0.478}, "isotropic_a_MHz": {"HSE06": 22.9, "DD-PBE0": 22.5, "r²SCAN": 40.9, "PBEsol": 12.6}, "core's_part_of_a_in_HSE06_MHz": -34.6, "axial_b_MHz": {"HSE06": 35.2, "DD-PBE0": 35.3, "r²SCAN": 32.9, "PBEsol": 24.9}, "principal_values_in_HSE06_MHz": [93.3, -12.3, -12.1], "axis_of_b_in_HSE06": "0.00 0.00 1.00", "quadrupole_coupling_eQVzz/h_MHz": {"HSE06": 4.87, "DD-PBE0": 4.91, "r²SCAN": 4.36, "PBEsol": 3.14}, "η_in_HSE06": 0.73}, {"nucleus": "²⁹Si", "count": 1, "place_Å": "3.98 -0.43 0.00", "from_the_nearest_atom_with_the_most_spin_Å": 1.74, "neighbours": "4 N at 1.72 to 1.74 Å", "spin_on_each_atom": {"HSE06": 0.001, "DD-PBE0": 0.001, "r²SCAN": -0.002, "PBEsol": 0.002}, "spin_in_its_sphere_in_HSE06": {"s": -0.003, "p": -0.008, "d": 0.006}, "isotropic_a_MHz": {"HSE06": 27.4, "DD-PBE0": 27.4, "r²SCAN": 26.3, "PBEsol": 18.9}, "axial_b_MHz": {"HSE06": -0.22, "DD-PBE0": -0.22, "r²SCAN": -0.15, "PBEsol": -0.2}, "principal_values_in_HSE06_MHz": [27.8, 27.5, 27.0], "axis_of_b_in_HSE06": "0.99 0.15 0.00"}, {"nucleus": "²⁹Si", "count": 1, "place_Å": "2.11 -2.98 0.00", "from_the_nearest_atom_with_the_most_spin_Å": 1.73, "neighbours": "4 N at 1.71 to 1.73 Å", "spin_on_each_atom": {"HSE06": 0.006, "DD-PBE0": 0.006, "r²SCAN": 0.003, "PBEsol": 0.007}, "spin_in_its_sphere_in_HSE06": {"s": -0.003, "p": -0.006, "d": 0.008}, "isotropic_a_MHz": {"HSE06": 26.1, "DD-PBE0": 26.1, "r²SCAN": 25.1, "PBEsol": 17.2}, "axial_b_MHz": {"HSE06": 0.4, "DD-PBE0": 0.4, "r²SCAN": 0.39, "PBEsol": 0.45}, "principal_values_in_HSE06_MHz": [26.9, 25.8, 25.7], "axis_of_b_in_HSE06": "0.79 -0.62 0.00"}, {"nucleus": "¹⁴N", "count": 2, "place_Å": "2.25 -1.10 -2.82", "from_the_nearest_atom_with_the_most_spin_Å": 2.83, "neighbours": "3 Si at 1.74 to 1.77 Å", "spin_on_each_atom": {"HSE06": 0.089, "DD-PBE0": 0.088, "r²SCAN": 0.099, "PBEsol": 0.1}, "spin_in_its_sphere_in_HSE06": {"s": 0.003, "p": 0.066}, "isotropic_a_MHz": {"HSE06": 6.37, "DD-PBE0": 6.29, "r²SCAN": 8.26, "PBEsol": 4.21}, "core's_part_of_a_in_HSE06_MHz": -4.96, "axial_b_MHz": {"HSE06": 5.12, "DD-PBE0": 5.07, "r²SCAN": 5.64, "PBEsol": 5.26}, "principal_values_in_HSE06_MHz": [16.6, 1.25, 1.24], "axis_of_b_in_HSE06": "0.01 0.00 1.00", "quadrupole_coupling_eQVzz/h_MHz": {"HSE06": -1.45, "DD-PBE0": -1.47, "r²SCAN": -1.37, "PBEsol": -1.3}, "η_in_HSE06": 0.04}, {"nucleus": "²⁹Si", "count": 2, "place_Å": "3.86 -0.43 -2.90", "from_the_nearest_atom_with_the_most_spin_Å": 3.33, "neighbours": "4 N at 1.73 to 1.74 Å", "spin_on_each_atom": {"HSE06": 0.0, "DD-PBE0": 0.0, "r²SCAN": 0.001, "PBEsol": 0.002}, "spin_in_its_sphere_in_HSE06": {"p": -0.001, "d": 0.001}, "isotropic_a_MHz": {"HSE06": 3.73, "DD-PBE0": 3.68, "r²SCAN": 4.49, "PBEsol": 3.86}, "axial_b_MHz": {"HSE06": -0.6, "DD-PBE0": -0.6, "r²SCAN": -0.59, "PBEsol": -0.47}, "principal_values_in_HSE06_MHz": [4.41, 4.23, 2.53], "axis_of_b_in_HSE06": "-0.44 -0.37 0.82"}, {"nucleus": "²⁹Si", "count": 2, "place_Å": "2.05 -2.83 -2.89", "from_the_nearest_atom_with_the_most_spin_Å": 3.3, "neighbours": "4 N at 1.74 Å", "spin_on_each_atom": {"HSE06": -0.001, "DD-PBE0": -0.001, "r²SCAN": 0.0, "PBEsol": 0.001}, "spin_in_its_sphere_in_HSE06": {"p": -0.001, "d": 0.001}, "isotropic_a_MHz": {"HSE06": 3.86, "DD-PBE0": 3.81, "r²SCAN": 4.53, "PBEsol": 3.98}, "axial_b_MHz": {"HSE06": -0.48, "DD-PBE0": -0.48, "r²SCAN": -0.47, "PBEsol": -0.37}, "principal_values_in_HSE06_MHz": [4.4, 4.28, 2.9], "axis_of_b_in_HSE06": "0.02 0.51 0.86"}], "agreement_between_methods": {"about": "Each is against HSE06. The overlap is 1 − Σ|s − s′|/Σ(|s| + |s′|) over all atoms, and is 1 where their spins are the same. The counts and the mean are over the shells above that have a principal value of 5 MHz or more in HSE06, and the mean is of the changes' sizes, in the principal value whose axis lies nearest to that of HSE06's largest. DD-PBE0 has nearly HSE06's share of exact exchange in this host, so their agreement is little test.", "DD-PBE0": {"overlap_of_the_atoms'_spins": 1.0, "shells_with_the_same_sign_of_a": "4 of 4", "same_strongest_shell": true, "mean_change_in_the_largest_principal_value_percent": 0}, "r²SCAN": {"overlap_of_the_atoms'_spins": 0.93, "shells_with_the_same_sign_of_a": "4 of 4", "same_strongest_shell": true, "mean_change_in_the_largest_principal_value_percent": 10}, "PBEsol": {"overlap_of_the_atoms'_spins": 0.79, "shells_with_the_same_sign_of_a": "4 of 4", "same_strongest_shell": true, "mean_change_in_the_largest_principal_value_percent": 27}}, "host_crystal": {"space_group": "P6_3/m", "primitive_cell_Å": ["0.0000 0.0000 -2.9061", "3.8027 -6.5865 0.0000", "-7.6055 0.0000 0.0000"], "supercell_matrix": [[0, 2, 1], [0, 1, -1], [-4, -1, 0]], "nearest_image_Å": 13.2}, "run_times": ["a rough start in PBEsol or PBEsol+U, an HSE06 relaxation, and the couplings in HSE06 and then in the three other methods, in VASP (169 atoms): 5,126 s on 16 vCPUs (AMD EPYC)."]}